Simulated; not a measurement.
{"formula": "K3NaHf2S6", "space_group": "C2/m", "property": "Bader charges", "method": {"name": "r²SCAN, with Bader's analysis of the density", "program": "our DFT code", "known_error": "In our tests on over 100 crystals, our DFT code's and VASP's mean charges of an element differed by 0.01 e in the median, and by about 0.3 e at most, in perchlorates, where our DFT code's match a calculation with all the electrons."}, "notes": ["A Bader charge is not an oxidation state: in a salt it's usually smaller, and in an alloy it also counts how the atoms share the space.", "Our own script averages the atoms' charges, and gives any maximum of the density on a bond between two like atoms of a non-metal or metalloid to those atoms.", "The values leave out spin–orbit coupling.", "The remaining notes are on the crystal's structure and ground state.", "The gap in r²SCAN is typically 20 to 30% too narrow, by our tests."], "structure": {"cell": {"a": 6.739, "b": 11.68, "c": 7.591, "beta": 107.24}, "sites": [["K", "2a", 0, 0, 0], ["K", "4g", 0, 0.3443, 0], ["Na", "2d", 0, 0.5, 0.5], ["Hf", "4h", 0, 0.1678, 0.5], ["S", "4i", 0.2006, 0, 0.6936], ["S", "8j", 0.2506, 0.1831, 0.302]], "relaxed_in": "r²SCAN", "starting_structure": "a calculated one from the Open Quantum Materials Database"}, "values": {"mean_charges_e": {"K": 0.8, "Na": 0.86, "Hf": 2.29, "S": -1.31}, "mean_basin_volumes_Å3": {"K": 20.6, "Na": 8.9, "Hf": 12.6, "S": 31.6}}, "ground_state": {"method": "r²SCAN", "program": "our DFT code", "energy_above_hull_meV_per_atom": 0, "magnetic_order": "none"}, "run_times": {"this_property": ["Our DFT code, r²SCAN single point with Bader charges (12 atoms, 180 k-points): 12 s on 16 vCPUs (Intel Xeon)."]}}